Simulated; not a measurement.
{"formula": "KNaNdTaO5", "space_group": "P4/nmm", "property": "point defect", "of": {"defect": "Mg on Na's site"}, "method": {"name": "r²SCAN supercell at one k-point, searched from several starting structures in PBEsol, corrected for its size, and set against HSE06's band edges", "program": "VASP 6.6.1, with our DFT code for the band edges and the permittivity, and pydefect 0.10.1 for the correction"}, "notes": ["Charges from +1 to −1 were calculated, in a supercell of 72 atoms whose images lie 11.5 Å apart. There, at one mean-value k-point, away from Γ, VASP relaxed twelve defect structures with PBEsol, and then, with r²SCAN, the best at each charge that the defect held. A relaxation stops, often at its first step in the second functional, once it is predicted to gain under 4 meV more in the first or 8 meV in the second, and that gain is counted. One that runs out of steps may have up to 50 meV left. The size correction (after Kumagai and Oba) uses a static permittivity of 11.9 to 12.9 by axis.", "The remaining notes are on the crystal's structure and ground state.", "Nd is calculated as trivalent, with its 4f electrons held in the core, so their moment and levels are left out. Its PAW file is pslibrary's, regenerated with an added f projector that was set by agreement with VASP.", "The gap in r²SCAN is usually too narrow, but the 4f levels that are left out, above all Pr's and Tb's, can really lie inside a wide gap, and make the real one narrower still.", "The ground state's values with spin–orbit coupling are our DFT code's without it, plus the changes that VASP finds in r²SCAN, since our DFT code can't add it with our PAW files that hold 4f electrons in the core."], "caution": "Some of these results are doubtful; see the notes after them.", "values": {"host_band_gap_eV": 4.97, "stable_charges": null, "transition_levels": [{"charges": "+1/0", "above_valence_band_eV": null, "below_conduction_band_eV": null}], "formation_energy_with_fermi_level_at_valence_band_top_eV": {"+1": -3.39, "0": null}, "formation_energy_with_fermi_level_in_mid_gap_eV": -0.9, "growth_for_these_energies": {"favours_the_defect": "most", "chemical_potentials_from_elements_at_0_K_eV": {"Mg": -1.1, "Na": -0.44}, "in_equilibrium_with": ["elemental Ta", "solid K₃TaO₄ (structure by analogy)", "solid KNd₂TaO₆ from OQMD", "solid MgO from the Materials Project", "solid KTaO₃ from the Materials Project"]}}, "structure": {"origin_choice": 2, "cell": {"a": 5.742, "c": 8.246}, "sites": [["K", "2a", 0.75, 0.25, 0], ["Na", "2c", 0.25, 0.25, 0.2409], ["Nd", "2b", 0.75, 0.25, 0.5], ["Ta", "2c", 0.25, 0.25, 0.7431], ["O", "2c", 0.25, 0.25, 0.9664], ["O", "8j", 0.0201, 0.0201, 0.6726]], "relaxed_in": "r²SCAN", "starting_structure": "a calculated one from the Materials Project"}, "ground_state": {"method": "r²SCAN", "program": "our DFT code", "energy_above_hull_meV_per_atom": 0, "magnetic_order_without_4f_moments": "none"}, "notes_on_the_results": {"notes": ["Aligned by the mean electrostatic potential, HSE06's valence-band top lies 0.72 eV below r²SCAN's, and its conduction-band bottom 0.30 eV above r²SCAN's, whose gap is 3.95 eV with the supercell's settings. These values leave out spin–orbit coupling, which hardly changes the ground state's gap. The 4f electrons of Nd are held in the core, so any band edge, level or trapping that they would bring is left out. Unless it is said below, a deep level stays put while those edges move, so its depth changes by that edge's shift.", "The level (+1/0) isn't settled: at a charge of 0, the search for a trapped electron found only one that has at most a quarter of its orbital on any one atom, and whose depth this method can't give. Such a carrier can still be a small polaron that one atom shares with its neighbours. By r²SCAN or r²SCAN+rVV10, with the self-interaction taken out, most that we examined had over two thirds of their orbital on seven atoms. Whatever that state's energy, the charges +1 and −1 cross 4.62 eV above the valence-band top and 0.35 eV below the conduction-band bottom, so the donor level is at least that deep.", "At a charge of +1, it has 5 O at 2.10 to 2.14 Å, where Na had 5 O at 2.26 to 2.31 Å. At a charge of −1, it has 5 O at 2.11 to 2.38 Å, where Na had 5 O at 2.26 to 2.31 Å.", "At a charge of −1 the extra electrons spread widely from each of the search's usual starting structures that settled in PBEsol, whose conduction band lies too low. So four distorted starting structures were relaxed again at a k-point where that band lies 0.46 eV higher. The lowest structure that kept those electrons localised was relaxed in r²SCAN at the usual k-point, and kept them there too.", "These further numbers aren't settled. A state at a charge of 0 isn't counted, since a carrier might trap itself more deeply. If it is counted, then by r²SCAN's own states, at +1, 0 and −1, the metastable (+1/0) lies 0.10 eV below the conduction-band bottom. A carrier in a wide orbital is counted from its band edge there, and moves with it from r²SCAN to HSE06. The energy of an electron in a wide orbital depends on the cell. At its one k-point, the perfect crystal's lowest empty level lies 0.23 eV above the conduction-band bottom. At a charge of 0 the search for a trapped electron found one that is bound by 0.71 eV, but only 19% of it lies on its leading atom. The distortion that traps the electron costs 0.98 eV, so that its light would peak at 3.28 eV.", "Whether a charge more negative than 0 is stable isn't known, since that turns on an energy that this method can't give.", "These numbers aren't settled, and are only for information. The charges that came out stable are +1 and −1. With the Fermi level at the valence-band top, the formation energy came out at 1.50 eV or less at a charge of 0 and 5.85 eV at −1. A bound isn't a run's energy, but that of the next charge with a weakly bound carrier added. Counted from the valence-band top, the runs put the level (+1/−1) at 4.62 eV.", "O₂ is taken as no richer than at 1000 K and 1 bar, and all else is at 0 K. With the Fermi level less than 3.39 eV above the valence-band top its energy is below zero, so it would form until it had pushed the Fermi level back.", "This Mg has its usual valence at a charge of +1, so at −1 the last electrons may be trapped on the host's atoms beside it, or lie in its own 3s shell. Only the nearest neighbours are listed, so longer bonds may be left out. In such a compound of Ta, HSE06's gap may be too wide as well as too narrow, and the levels' depths err with it. The edges' error also passes into the formation energies of charged states, and of those with a shallow or localised carrier."], "on_the_method": {"known_error": "Twenty donors' levels were 0.15 eV from measured ones on average, but the seven deeper than 0.1 eV were 0.4 off and the worst 1.4; formation energies were 0.5 eV off for Schottky and Frenkel pairs, nearly all in halides, and a like calculation of neutral oxygen vacancies was 0.8 eV off."}}, "run_times": {"this_property": ["Our DFT code, r²SCAN single point (18 atoms, 36 k-points): 5 s on 4 vCPUs (AMD EPYC).", "Our DFT code, HSE06 single point (18 atoms, 32 k-points): 19 s on 16 vCPUs (AMD EPYC).", "Our DFT code, r²SCAN single point with band energies (18 atoms, 64 k-points, bands at 4 k-points): 15 s on 4 vCPUs (Intel Xeon).", "Our DFT code, r²SCAN DFPT Γ-point phonons, permittivity and Born charges with their ground state (18 atoms, 36 k-points): 2.6 min on 16 vCPUs (AMD EPYC).", "pydefect, finite-size charge corrections, 20 runs: 2 to 4 s each on 4 vCPUs (Intel Xeon), summing to 50 s.", "Its runs, timed or not, include those on the perfect crystal, and any on an element, but not those behind its hull of competing phases."]}}